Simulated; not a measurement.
{"formula": "MoRu3", "space_group": "Pmmn", "property": "relaxed structure and formation energy", "method": {"name": "r²SCAN", "program": "dft", "known_error": "On alloys and other crystals with few anions or none in our tests, it missed measured formation enthalpies by 0.05 eV per atom and volumes by 1.5% on average. Its competing phases and elements may have used any of our builds. Put on one zero, their energies agreed within 0.13 meV per atom in nine of ten, but about one magnetic run in fifty ended in another state."}, "notes": ["A learned potential took the relaxation's first steps, and DFT finished it. No distortion of lower symmetry was looked for, except any that an order of spins or orbitals brings, so the crystal may be unstable against one.", "The hull is built from a list of measured and predicted phases of these elements, in the same method. Most of those were relaxed by a learned potential and then loosely by DFT, which in a few left the potential's cell as it was.", "In our tests the cohesive energies of 22 transition metals missed by 0.4 eV per atom on average, and a compound carries its elements' errors in proportion.", "The states at the Fermi level are averaged over about 0.1 eV.", "A label such as Mo1 counts that element's sites, in the structure's order.", "The formation energy is relative to bcc Mo and hcp Ru."], "caution": "Some of these results are doubtful; see the notes after them.", "structure": {"origin_choice": 2, "cell": {"a": 5.44, "b": 13.132, "c": 4.712}, "sites": [["Mo", "2a", 0.25, 0.25, 0.0049], ["Mo", "4e", 0.25, 0.5893, 0.6614], ["Ru", "2b", 0.25, 0.75, 0.0059], ["Ru", "4e", 0.25, 0.0838, 0.3381], ["Ru", "4f", 0.0019, 0.25, 0.4998], ["Ru", "8g", 0.003, 0.0851, 0.8353]], "relaxed_in": "r²SCAN", "before_relaxation": {"source": "a calculated one from the Alexandria database", "space_group": "Pmmn", "origin_choice": 2, "cell": {"a": 5.476, "b": 13.248, "c": 4.755}, "sites": [["Mo", "2a", 0.25, 0.25, 0.0061], ["Mo", "4e", 0.25, 0.5887, 0.661], ["Ru", "2b", 0.25, 0.75, 0.0029], ["Ru", "4e", 0.25, 0.0841, 0.3381], ["Ru", "4f", 0.0014, 0.25, 0.5021], ["Ru", "8g", 0.0027, 0.085, 0.8354]]}}, "values": {"formation_energy_eV_per_atom": 0.011, "energy_above_hull_meV_per_atom": 61, "cohesive_energy_eV_per_atom": 6.12, "band_gap_eV": 0.0, "states_at_fermi_level_per_eV_per_atom": 0.87, "unenhanced_sommerfeld_coefficient_mJ_per_K2_per_mol_of_atoms": 2.06, "density_g_per_cm3": 11.81, "volume_Å3_per_atom": 14.03, "magnetic_order": "none", "dimensions_of_bonding": 3, "is_polar": false, "nearest_neighbours_Å": {"Mo–Ru": 2.63, "Ru–Ru": 2.67}, "neighbours": {"Mo1": "12 Ru at 2.67 to 2.74 Å [anticuboctahedron]", "Mo2": "12 Ru at 2.63 to 2.78 Å [cuboctahedron]", "Ru1": "4 Mo (2 at 2.66 and 2 at 2.72 Å) and 8 Ru (4 at 2.67, 2 at 2.70 and 2 at 2.75 Å) [anticuboctahedron]", "Ru2": "8 Ru at 2.68 to 2.73 Å and 4 Mo (1 at 2.69, 2 at 2.72 and 1 at 2.74 Å) [cuboctahedron]", "Ru3": "4 Mo (2 at 2.63, 1 at 2.69 and 1 at 2.74 Å) and 8 Ru at 2.68 to 2.75 Å [anticuboctahedron]", "Ru4": "4 Mo at 2.67 to 2.78 Å and 8 Ru at 2.67 to 2.75 Å [cuboctahedron]"}, "shortest_distances_of_other_pairs_Å": {"Mo–Mo": 3.78}, "lowest_mixture_of_other_formulas": [{"formula": "MoRu7", "space_group": "P-3m1", "share_of_atoms": 0.857, "formation_energy_eV_per_atom": -0.035, "structure_is_from": "our own calculations"}, {"formula": "Mo", "share_of_atoms": 0.143}], "energy_above_that_mixture_meV_per_atom": 41}, "notes_on_the_results": {"notes": ["The crystal lies 61 meV per atom above another structure of this formula, one from the Materials Project in space group P6_3/mmc. That structure has a formation energy of −0.050 eV per atom and 14.0 Å³ per atom, and is listed with 8 atoms in its primitive cell. On its own mesh of k-points, that structure's gap is zero in r²SCAN.", "No lower state came from starting with parallel or opposed spins."]}, "run_times": {"relaxation_and_ground_state": ["The learned potential PET-MAD, first guess at the structure, which DFT may not use (24 atoms): 15 s on 4 vCPUs (Intel Xeon).", "r²SCAN single point, 3 runs (24 atoms): from 28 s (100 k-points, light settings) to 66 s (32 k-points, spin-polarised) on 4 vCPUs (Intel Xeon), summing to 2.0 min.", "r²SCAN single point, 21 runs: from 12 s to 61 s (both of those: 24 atoms, 100 k-points, spin-polarised, light settings) on 16 vCPUs, summing to 9.8 min.", "r²SCAN relaxation (24 atoms, 120 k-points, 7 steps): 18 s on 16 vCPUs (AMD EPYC).", "r²SCAN single point with band energies (24 atoms, 189 k-points, bands at 147 k-points): 32 s on 16 vCPUs (AMD EPYC).", "Together these used 3.0 vCPU-hours."]}}